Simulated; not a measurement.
{"formula": "GdTaSi", "space_group": "P4/nmm", "property": "Bader charges", "method": {"name": "r²SCAN, with Bader's analysis of the density", "program": "our DFT code", "known_error": "In our tests on over 100 crystals, our DFT code's and VASP's mean charges of an element differed by 0.01 e in the median, and by about 0.3 e at most, in perchlorates, where our DFT code's match a calculation with all the electrons."}, "notes": ["A Bader charge is not an oxidation state: in a salt it's usually smaller, and in an alloy it also counts how the atoms share the space.", "Our own script averages the atoms' charges, and gives any maximum of the density on a bond between two like atoms of a non-metal or metalloid to those atoms.", "Electrons between the atoms, as in an electride, count as an atom's unless the density has a maximum there.", "The values leave out spin–orbit coupling.", "The remaining notes are on the crystal's structure and ground state.", "r²SCAN can choose the wrong magnetic order in a metal."], "values": {"mean_charges_e": {"Gd": 1.29, "Ta": 0.46, "Si": -1.75}, "mean_basin_volumes_Å3": {"Gd": 20.1, "Ta": 17.7, "Si": 25.3}}, "structure": {"origin_choice": 2, "cell": {"a": 3.985, "c": 7.942}, "sites": [["Gd", "2c", 0.25, 0.25, 0.3549], ["Ta", "2a", 0.75, 0.25, 0], ["Si", "2c", 0.25, 0.25, 0.7696]], "relaxed_in": "r²SCAN", "starting_structure": "a calculated one from the Alexandria database"}, "ground_state": {"method": "r²SCAN", "program": "our DFT code", "energy_above_hull_meV_per_atom": 0, "magnetic_order": "ferromagnetic"}, "run_times": {"this_property": ["Our DFT code, r²SCAN single point with Bader charges (6 atoms, 784 k-points, spin-polarised): 83 s on 4 vCPUs (Intel Xeon)."]}}